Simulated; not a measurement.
{"formula": "V6MoFe", "space_group": "Cmmm", "property": "magnetic ordering temperature, exchange couplings and magnons", "method": {"name": "r²SCAN linear response, with a classical Monte Carlo", "program": "The DFT code and UppASD 6.0.2"}, "notes": ["The spins are turned slightly, with all the electrons free to relax, and the energy is mapped on E = −Σ J e·e over pairs of unit vectors, so a positive J favours parallel spins.", "The response is on a k-mesh of 1,000 points, with 92 empty bands and a smearing of 0.1 eV.", "The model leaves out anisotropy, which can hold a collinear order against a small gain.", "The Curie–Weiss temperature is much rougher than an ordering temperature, and can have the wrong sign where couplings compete.", "A coupling's neighbours are the number of such pairs that an atom of its first site has, on average.", "An element's sites are numbered as they come in the structure.", "The remaining notes are on the crystal's structure and ground state.", "r²SCAN puts the magnetic metals Cr, Fe and Co too low in energy beside many of their compounds, so one that has been made can seem unstable, most of all where that element is among its competing phases.", "r²SCAN can give a metal moments that are too large, or that the real one lacks, and can choose the wrong order."], "caution": "The crystal's structure or ground state is in some doubt; see the notes after the results.", "values": {"curie_temperature_K": null, "mean_field_temperature_K": null, "curie_weiss_temperature_K": -622, "model_keeps_the_order": false, "magnon_bandwidth_meV": null, "mean_spins_within_spheres_μB": {"V1": 0.41, "V2": 0.49, "Fe": 1.63}, "chief_couplings": [{"pair": "V2–Fe", "distance_Å": 2.54, "neighbours": 2, "spins": "opposed", "J_meV": -31.4}, {"pair": "V1–Fe", "distance_Å": 2.6, "neighbours": 2, "spins": "opposed", "J_meV": -20.9}, {"pair": "V1–Fe", "distance_Å": 4.9, "neighbours": 4, "spins": "opposed", "J_meV": -1.7}, {"pair": "V2–V2", "distance_Å": 2.92, "neighbours": 1, "spins": "parallel", "J_meV": -1.4}, {"pair": "V2–V2", "distance_Å": 3.0, "neighbours": 1, "spins": "parallel", "J_meV": 2.7}, {"pair": "V1–V1", "distance_Å": 2.96, "neighbours": 2, "spins": "parallel", "J_meV": 1.0}, {"pair": "V1–V2", "distance_Å": 2.98, "neighbours": 4, "spins": "parallel", "J_meV": -0.9}, {"pair": "V1–V2", "distance_Å": 4.19, "neighbours": 4, "spins": "parallel", "J_meV": -1.2}, {"pair": "V1–V2", "distance_Å": 4.21, "neighbours": 4, "spins": "parallel", "J_meV": 1.3}, {"pair": "Fe–Fe", "distance_Å": 4.16, "neighbours": 2, "spins": "parallel", "J_meV": -16.2}, {"pair": "Fe–Fe", "distance_Å": 5.2, "neighbours": 4, "spins": "parallel", "J_meV": -5.9}]}, "structure": {"cell": {"a": 5.921, "b": 8.538, "c": 4.156}, "sites": [["V", "4e", 0.25, 0.25, 0], ["V", "4h", 0.2535, 0, 0.5], ["V", "4j", 0, 0.2525, 0.5], ["Mo", "2a", 0, 0, 0], ["Fe", "2b", 0.5, 0, 0]], "relaxed_in": "r²SCAN", "starting_structure": "a calculated one from the Alexandria database"}, "ground_state": {"method": "r²SCAN", "program": "dft", "energy_above_hull_meV_per_atom": 32, "magnetic_order": "ferrimagnetic", "kind_of_order_is_decided_in_this_method": false}, "notes_on_the_results": {"notes": ["In this calculation it is a metal. The moments on V3 (0.13 μB) and Mo (0.15 μB) count as induced, and not as spins.", "All of one atom's couplings add up to: V1 +24.5, V2 +46.0, Fe +169 meV. In such a sum each counts as positive where it favours this order. The model fades them out between 7 and 14 Å, and each sum is of the faded ones, though the chief couplings are given whole. In the model, parallel spins lie 95 meV per spin above this order, with the structure held.", "Cooled in UppASD, the model ends in a spiral or canted state, 6.1 meV per spin below this order. That gain is 16.4% of the cooled state's energy. In that state the V1–Fe pairs at 2.60 Å that are opposed in this order have a mean cosine of −0.71, and the V1–V2 pairs at 4.21 Å that are parallel in this order have a mean cosine of −0.71.", "In a classical Monte Carlo (UppASD) the cooled state orders at 133 K, against 345 K in mean field. Since that state isn't the collinear order that was calculated, neither of its temperatures is given as a value. Couplings from small turns may not hold so far from the calculated order, so they suggest only that turning some spins would lower it. Pairs with the small moments of V1 and V2 carry 91% of the couplings. Such moments change their size as they turn, which the model leaves out, so the temperatures are rough. In a ferrimagnet the Curie–Weiss temperature describes only the susceptibility far above the transition, and says little about the transition itself.", "The remaining notes are on the crystal's structure and ground state.", "The magnetic order is undecided, since the lowest states are too close to rank with confidence."]}, "run_times": {"this_property": ["r²SCAN single point (8 atoms, 160 k-points, spin-polarised, light settings): 15 s on 4 vCPUs (Intel Xeon).", "r²SCAN single point with exchange couplings (8 atoms, 1,000 k-points, spin-polarised): 84 min on 16 vCPUs (Intel Xeon).", "UppASD, classical Heisenberg Monte Carlo temperature scan with the model's ground state (5 spins and 1,386 couplings per cell, supercells of some thousands of spins): 50 s on 16 vCPUs (AMD EPYC).", "Together these used 23 vCPU-hours."]}}